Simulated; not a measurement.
{"formula": "Mg2CdTe3", "space_group": "Cc", "property": "phonon spectrum", "method": {"name": "harmonic phonons by finite displacements in r²SCAN+rVV10", "program": "The DFT code for the forces and phonopy 4.13 for the dynamical matrices, with our own scripts for the force constants, their interpolation and the sums", "known_error": "In our tests of r²SCAN on insulators without moments, the highest optical frequency at Γ, without any longitudinal shift, was typically 1.3% from the measured one (91 crystals) and the entropy at 298 K 1.2% (62), with nine in ten within about 6 and 4%, but one soft polar mode was 30% too low. Those tests had phonopy's usual interpolation, and not this one, which hasn't been tested against measurement. It's least sure for the softest sound waves, which it can make too stiff or too soft, and so for the displacements, above all in layers, chains or molecules."}, "notes": ["The force constants are from frozen waves at 6 distinct wavevectors, on a superlattice that is at least 15 Å across.", "The LO–TO splitting is from Born charges and ε∞ found by perturbation theory with r²SCAN.", "The optical frequencies at Γ are without the shift of the longitudinal modes.", "The sums over the modes are given whether or not the crystal survives to each temperature, and leave out anharmonicity and thermal expansion.", "An instability between the calculated wavevectors could be missed, as could a weak one to a uniform strain.", "The Debye temperature is that of a Debye spectrum with the same mean frequency, and can lie far from the usual one, which rests on the sound waves.", "Wavevectors q are in the reciprocal axes of the conventional cell. After ≡ comes the shortest equivalent one.", "The values leave out spin–orbit coupling.", "The remaining notes are on the crystal's structure and ground state.", "The gap in r²SCAN+rVV10 is typically 20 to 30% too narrow, by our tests.", "With spin–orbit coupling a gap in r²SCAN+rVV10 is usually too narrow, so it needn't be nearer the real one than the gap without."], "structure": {"cell": {"a": 7.914, "b": 13.713, "c": 7.921, "beta": 109.45}, "sites": [["Mg", "4a", 0, 0.0831, 0], ["Mg", "4a", 0.0017, 0.2495, 0.5001], ["Cd", "4a", 0.0016, 0.4161, 1.0007], ["Te", "4a", 0.3733, 0.0853, 0.122], ["Te", "4a", 0.3748, 0.2524, 0.6272], ["Te", "4a", 0.3806, 0.4166, 0.1272]], "relaxed_in": "r²SCAN+rVV10", "starting_structure": "a calculated one from the Alexandria database"}, "values": {"has_imaginary_modes": false, "highest_frequency_cm-1": 281, "optical_frequencies_at_gamma_cm-1": [33, 34, 43, 46, 50, 55, 64, 66, 70, 72, 113, 114, 115, 116, 120, 138, 140, 141, 142, 144, 145, 238, 240, 242, 243, 243, 244, 245, 247, 253, 255, 258, 268], "highest_longitudinal_frequency_at_gamma_cm-1": 281, "frequencies_at_zone_boundary_cm-1": {"q = (1, 0, 0) ≡ (0, 1, 0)": [27, 31, 34, 34, 43, 43, 45, 47, 54, 57, 68, 68, 77, 82, 114, 114, 119, 126, 140, 141, 143, 145, 145, 146, 238, 239, 239, 242, 243, 244, 249, 251, 260, 264, 272, 275], "q = (0, 0, 1/2)": [27, 27, 28, 28, 43, 43, 53, 53, 66, 66, 70, 70, 82, 82, 114, 114, 116, 116, 140, 140, 142, 142, 148, 148, 238, 238, 242, 242, 244, 244, 248, 248, 258, 258, 273, 273], "q = (1/2, 1/2, 0)": [30, 36, 39, 42, 43, 44, 50, 56, 58, 62, 67, 70, 79, 87, 108, 111, 114, 116, 140, 141, 143, 145, 147, 149, 237, 240, 240, 241, 242, 244, 249, 254, 258, 259, 264, 278], "q = (1/2, 1/2, 1/2)": [33, 33, 35, 39, 42, 43, 45, 51, 52, 53, 59, 63, 88, 93, 104, 106, 119, 126, 140, 141, 143, 144, 146, 148, 237, 238, 239, 240, 242, 243, 251, 257, 262, 267, 272, 276], "q = (1, 0, 1/2) ≡ (0, 1, 1/2)": [37, 37, 42, 42, 47, 47, 50, 50, 57, 57, 64, 64, 95, 95, 101, 101, 113, 113, 141, 141, 145, 145, 147, 147, 238, 238, 240, 240, 240, 240, 253, 253, 261, 261, 273, 273]}, "dispersion_cm-1": {"(ζ, 0, 0)": {"ζ = 0": [0, 0, 0, 33, 34, 43, 46, 50, 55, 64, 66, 71, 72, 114, 114, 115, 116, 120, 139, 140, 142, 144, 144, 147, 238, 240, 242, 243, 243, 244, 247, 250, 255, 257, 268, 280], "ζ = 1/2*": [27, 29, 40, 42, 43, 46, 49, 53, 54, 64, 69, 72, 81, 96, 100, 112, 115, 117, 139, 140, 144, 145, 147, 149, 238, 239, 240, 241, 242, 243, 251, 252, 258, 260, 267, 276], "ζ = 1": [27, 31, 34, 34, 43, 43, 45, 47, 54, 57, 68, 68, 77, 82, 114, 114, 119, 126, 140, 141, 143, 145, 145, 146, 238, 239, 239, 242, 243, 244, 249, 251, 260, 264, 272, 275]}, "(0, ζ, 0)": {"ζ = 0": [0, 0, 0, 33, 34, 43, 46, 50, 55, 65, 66, 71, 72, 113, 114, 115, 116, 120, 138, 141, 142, 143, 145, 148, 238, 240, 242, 243, 244, 244, 245, 253, 254, 258, 267, 281], "ζ = 1/2*": [16, 26, 36, 39, 40, 44, 45, 47, 53, 59, 63, 63, 69, 102, 114, 117, 118, 123, 139, 141, 143, 144, 145, 147, 238, 239, 240, 243, 244, 244, 248, 252, 258, 263, 266, 278], "ζ = 1": [27, 31, 34, 34, 43, 43, 45, 47, 54, 57, 68, 68, 77, 82, 114, 114, 119, 126, 140, 141, 143, 145, 145, 146, 238, 239, 239, 242, 243, 244, 249, 251, 260, 264, 272, 275]}, "(0, 0, ζ)": {"ζ = 0": [0, 0, 0, 33, 34, 43, 46, 50, 55, 64, 66, 71, 72, 113, 114, 115, 116, 120, 140, 141, 141, 142, 144, 150, 238, 240, 242, 243, 243, 245, 247, 250, 255, 258, 268, 278], "ζ = 1/4*": [16, 16, 32, 32, 39, 44, 49, 52, 54, 66, 66, 69, 70, 106, 114, 115, 116, 117, 140, 140, 142, 142, 146, 149, 237, 238, 241, 243, 244, 244, 247, 250, 257, 257, 269, 277], "ζ = 1/2": [27, 27, 28, 28, 43, 43, 53, 53, 66, 66, 70, 70, 82, 82, 114, 114, 116, 116, 140, 140, 142, 142, 148, 148, 238, 238, 242, 242, 244, 244, 248, 248, 258, 258, 273, 273]}}, "density_of_states": {"bin_width_cm-1": 20, "percent_of_modes": [1, 10, 17, 8, 3, 11, 3, 15, 0, 0, 0, 7, 17, 9, 0]}, "mean_frequency_cm-1": 141, "mean_frequency_by_element_cm-1": {"Mg": 228, "Cd": 94, "Te": 98}, "debye_temperature_of_the_mean_frequency_K": 270, "widest_gap_cm-1": 85, "branch_groups": [{"branches": 18, "range_cm-1": [0, 126], "kinetic_energy_percent": {"Te": 74, "Cd": 18}}, {"branches": 6, "range_cm-1": [138, 151], "kinetic_energy_percent": {"Te": 53, "Cd": 46}}, {"branches": 12, "range_cm-1": [236, 281], "kinetic_energy_percent": {"Mg": 88, "Te": 12}}], "zero_point_energy_meV_per_atom": 26.2, "vibrational_free_energy_meV_per_atom": {"50 K": 25, "100 K": 18, "200 K": -8, "298 K": -46, "600 K": -204, "1000 K": -473}, "vibrational_entropy_J_per_K_mol_atoms": {"50 K": 8.1, "100 K": 17.8, "200 K": 31.8, "298 K": 41.1, "600 K": 58.0, "1000 K": 70.7}, "isochoric_heat_capacity_J_per_K_mol_atoms": {"50 K": 10.7, "100 K": 17.5, "200 K": 22.4, "298 K": 23.7, "600 K": 24.6, "1000 K": 24.8}, "isochoric_specific_heat_at_298_K_J_per_g_K": 0.262, "mean_on_site_force_constant_N_per_m": {"Mg": 81, "Cd": 76, "Te": 98}, "rms_displacement_along_one_axis_at_298_K_Å": {"Mg": 0.143, "Cd": 0.152, "Te": 0.131}, "rms_displacement_along_one_axis_at_0_K_Å": {"Mg": 0.064, "Cd": 0.049, "Te": 0.044}, "rms_displacement_by_axis_at_298_K_Å": {"Mg": {"a": 0.143, "b": 0.142, "c": 0.143}, "Cd": {"a": 0.152, "b": 0.152, "c": 0.152}, "Te": {"a": 0.131, "b": 0.13, "c": 0.132}}}, "ground_state": {"method": "r²SCAN+rVV10", "program": "dft", "energy_above_hull_meV_per_atom": 2, "magnetic_order": "none"}, "notes_on_the_results": {"notes": ["For the interpolation, each force constant, apart from the dipoles' part, which is summed by Ewald's method, is shared among its pair's periodic images, with weights that fall as the seventh power of their distance, and the shares are then adjusted to meet Born and Huang's conditions of rotational invariance and zero stress. That leaves the modes at the superlattice's own wavevectors as they were calculated.", "The zone's boundary is listed only where a wave doubles the cell. The softest mode there has 58% of its kinetic energy on Te and 39% on Cd. Cd moves furthest.", "The dispersion's lines are in the reciprocal axes of the conventional cell, and run from Γ up to the wave that doubles the primitive cell. A point with * is interpolated, which is least sure for the lowest branches, and can make a real mode imaginary, or an imaginary one real. At ζ = 0 the longitudinal modes have their shift for that direction."]}, "run_times": {"this_property": ["r²SCAN+rVV10 single point (12 atoms, 4×4×4 k-mesh): 37 s on 4 vCPUs (AMD EPYC).", "r²SCAN+rVV10 single point, 162 runs: from 10 s (12 atoms, 4×4×4 k-mesh) to 44 s (24 atoms, 32 k-points) on 16 vCPUs (AMD EPYC), summing to 76 min.", "r²SCAN DFPT permittivity and Born charges with their ground state (12 atoms, 36 k-points, further k-points of its own for the field's response): 88 s on 16 vCPUs (AMD EPYC).", "phonopy, phonon spectrum and thermal properties from given force constants (12 atoms): 3 s on 4 vCPUs (AMD EPYC).", "phonopy, phonon spectrum and thermal properties from given force constants (12 atoms): 20 s on 1 vCPU (Intel Xeon).", "phonopy, phonon density of states from given force constants (12 atoms): 7 s on 1 vCPU (Intel Xeon).", "phonopy, phonon dispersion from given force constants (12 atoms): 1 s on 1 vCPU (Intel Xeon).", "Together these used 21 vCPU-hours."]}}